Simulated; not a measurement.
{"formula": "Rb2IrCl2F4", "space_group": "C2/m", "property": "orbital make-up of the electronic states", "method": {"name": "r²SCAN, with Löwdin's projections of the states", "program": "our DFT code", "known_error": "In our tests on 61 crystals, our DFT code and VASP agreed within 0.05 eV on a centre and 1 point on a share nine times in ten, but another choice of orbitals often changes a share by 10 to 60% of itself, and typically moves a centre by 0.1 eV, or by 0.3 for an early metal's d and 0.7 for a metal's p."}, "notes": ["Our DFT code projects the states on free atoms' orbitals, made orthogonal by Löwdin's method, and our own script averages over energy, so counts and shares are approximate.", "A shell's centre is the mean energy of the middle 80% of its filled states, over all its element's atoms, and its marks are the means around their 10% and 90% points. Its count includes its share of the bonds, so a formally empty shell has one too.", "What a shell has below the lowest energy that is counted, as in the 2s bands of N, O and F, is left out, so its count can be short.", "Energies are from the valence-band top, and states are counted down to −12 eV, or −17 for Rb 4p. A shell may have gaps between its marks, so its centre is a mean and needn't be a level. Weight in a distant band can pull a mark far out, and the centre too.", "The shares of the highest filled and the lowest empty state are means over any states that are degenerate with them. Those within 0.3 eV can differ, since a flatter band nearby can outweigh that state.", "The rest of the states lies in shells that aren't named, such as most elements' outer s, or in no orbital, as between the atoms. Most metals' empty p shells aren't projected on, so their neighbours' counts and shares take in part of that weight.", "These states are calculated without spin–orbit coupling, which would split Ir 5d and Rb 4p.", "The remaining notes are on the crystal's structure and ground state.", "With spin–orbit coupling a gap in r²SCAN is usually too narrow, so it needn't be nearer the real one than the gap without.", "The magnetic orders were compared without spin–orbit coupling, which is strong on Ir, and can change which is lowest.", "r²SCAN can choose the wrong magnetic order, or give one to a crystal that really has none."], "caution": "The crystal's structure or ground state is in some doubt; see the notes after the results.", "structure": {"cell": {"a": 11.791, "b": 6.257, "c": 5.117, "beta": 92.41}, "sites": [["Rb", "4i", 0.3604, 0, 0.3235], ["Ir", "2a", 0, 0, 0], ["Cl", "4i", 0.1779, 0, 0.8128], ["F", "8j", 0.0545, 0.2255, 0.2322]], "relaxed_in": "r²SCAN", "starting_structure": "a calculated one from the Alexandria database"}, "values": {"filled_shells": {"Rb 4p": {"electrons_per_atom": 6.0, "centre_eV": -9.49, "lower_mark_eV": -9.7, "upper_mark_eV": -9.3}, "Ir 5d": {"electrons_per_atom": 6.6, "centre_eV": -3.19, "lower_mark_eV": -6.6, "upper_mark_eV": -0.1}, "Cl 3p": {"electrons_per_atom": 5.5, "centre_eV": -2.56, "lower_mark_eV": -5.0, "upper_mark_eV": -1.3}, "F 2p": {"electrons_per_atom": 5.6, "centre_eV": -4.33, "lower_mark_eV": -6.4, "upper_mark_eV": -2.3}}, "shares_within_0.3_eV_of_the_valence_band_top_percent": {"Ir 5d": 59, "Cl 3p": 23, "F 2p": 17, "the rest": 2}, "shares_within_0.3_eV_of_the_conduction_band_bottom_percent": {"Ir 5d": 70, "F 2p": 28, "the rest": 1}, "shares_of_the_highest_filled_state_percent": {"Ir 5d": 57, "Cl 3p": 24, "F 2p": 18, "the rest": 1}, "shares_of_the_lowest_empty_state_percent": {"Ir 5d": 71, "F 2p": 28, "the rest": 1}}, "ground_state": {"method": "r²SCAN", "program": "our DFT code", "energy_above_hull_meV_per_atom": 32, "magnetic_order": "antiferromagnetic", "kind_of_order_is_decided_in_this_method": false}, "notes_on_the_results": {"notes": ["The highest energy at which Rb 4p holds most of the states is −9.25 eV, and the next band begins 2.30 eV above that.", "The remaining notes are on the crystal's structure and ground state.", "The magnetic order is undecided, since the lowest states are too close to rank with confidence.", "The gap depends on the order: in r²SCAN and on the same k-points, another state, with a net moment of 1.0 μB per formula unit, has a gap that is 0.10 eV narrower.", "Without a U, the gap in r²SCAN of a compound with moments on an open d shell can be several times too narrow."]}, "run_times": {"this_property": ["Our DFT code, r²SCAN single point with density of states (18 atoms, 90 k-points, 495-point k-mesh for the density of states, spin-polarised): 4.0 min on 16 vCPUs (Intel Xeon)."]}}